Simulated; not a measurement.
{"formula": "Ti7S12", "space_group": "P-1", "property": "orbital make-up of the electronic states", "method": {"name": "r²SCAN, with Löwdin's projections of the states", "program": "our DFT code", "known_error": "In our tests on 61 crystals, our DFT code and VASP agreed within 0.05 eV on a centre and 1 point on a share nine times in ten, but another choice of orbitals often changes a share by 10 to 60% of itself, and typically moves a centre by 0.1 eV, or by 0.3 for an early metal's d and 0.7 for a metal's p."}, "notes": ["Our DFT code projects the states on free atoms' orbitals, made orthogonal by Löwdin's method, and our own script averages over energy, so counts and shares are approximate.", "A shell's centre is the mean energy of the middle 80% of its filled states, over all its element's atoms, and its marks are the means around their 10% and 90% points. Its count includes its share of the bonds, so a formally empty shell has one too.", "Energies are from the Fermi level, and states are counted down to −17 eV. A shell may have gaps between its marks, so its centre is a mean and needn't be a level. Weight in a distant band can pull a mark far out, and the centre too.", "Densities of states are of both spins, and are converged to about 5%, except beside narrow peaks and in dips. Those at the Fermi level are averaged over about 0.1 eV, so beside a steep edge they take in its tail.", "The rest of the states lies in shells that aren't named, such as most elements' outer s, or in no orbital, as between the atoms. Most metals' empty p shells aren't projected on, so their neighbours' counts and shares take in part of that weight."], "values": {"filled_shells": {"Ti 3d": {"electrons_per_atom": 2.7, "centre_eV": -3.44, "lower_mark_eV": null, "upper_mark_eV": -0.4}, "S 3p": {"electrons_per_atom": 4.6, "centre_eV": -3.79, "lower_mark_eV": -5.6, "upper_mark_eV": -2.0}}, "states_at_the_fermi_level_per_eV_per_atom": 0.44, "mean_states_per_eV_per_atom_in_ranges_from_the_fermi_level": {"−1.5 to 0 eV": 0.2, "−0.3 to 0 eV": 0.4, "0 to 0.3 eV": 0.58, "0 to 1.5 eV": 0.99}, "shares_at_the_fermi_level_percent": {"Ti 3d": 81, "S 3p": 15, "the rest": 4}, "states_at_the_fermi_level_per_eV_per_atom_of_its_element": {"Ti 3d": 0.96, "S 3p": 0.1}}, "structure": {"cell": {"a": 6.853, "b": 9.041, "c": 11.763, "alpha": 80.47, "beta": 89.82, "gamma": 79.03}, "sites": [["Ti", "1a", 0, 0, 0], ["Ti", "1d", 0.5, 0, 0], ["Ti", "2i", 0.0776, 0.666, 0.4999], ["Ti", "2i", 0.17, 0.3221, 0.9987], ["Ti", "2i", 0.2517, 0.0013, 0.5023], ["Ti", "2i", 0.3198, 0.7244, 0.7339], ["Ti", "2i", 0.3333, 0.6689, 0.0058], ["Ti", "2i", 0.4193, 0.3377, 0.4979], ["S", "2i", 0.0302, 0.8634, 0.6269], ["S", "2i", 0.0605, 0.7518, 0.1228], ["S", "2i", 0.109, 0.5835, 0.8789], ["S", "2i", 0.1316, 0.4733, 0.3777], ["S", "2i", 0.2001, 0.1965, 0.62], ["S", "2i", 0.2292, 0.0821, 0.1214], ["S", "2i", 0.2722, 0.9142, 0.8745], ["S", "2i", 0.2984, 0.8024, 0.3841], ["S", "2i", 0.3674, 0.5211, 0.6288], ["S", "2i", 0.3999, 0.4134, 0.1254], ["S", "2i", 0.437, 0.2486, 0.8768], ["S", "2i", 0.4617, 0.1372, 0.3732]], "relaxed_in": "r²SCAN", "starting_structure": "a calculated one from the Materials Project"}, "ground_state": {"method": "r²SCAN", "program": "our DFT code", "energy_above_hull_meV_per_atom": 0, "magnetic_order": "none"}, "notes_on_the_results": {"notes": ["Part of Ti 3d lies far down, among the s bands, which pull its lower mark down to −8.2 eV, so that isn't given as a value.", "Within 1.5 eV of the Fermi level the density of states, per eV and atom and averaged over about 0.1 eV, is highest (1.96) at +1.40 eV. Within 1.5 eV of the Fermi level it is lowest (0.044) at −0.95 eV."]}, "run_times": {"this_property": ["Our DFT code, r²SCAN single point with density of states (38 atoms, 72 k-points, 480-point k-mesh for the density of states): 19 min on 16 vCPUs (AMD EPYC)."]}}